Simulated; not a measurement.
{"formula": "GdRh2Si2", "space_group": "I4/mmm", "property": "sound speeds, the Debye temperature, and rough estimates of the thermal conductivity", "method": {"name": "Christoffel's equation for sound, starting from the crystal as relaxed in r²SCAN", "program": "dft", "run_in": "r²SCAN", "by_quantity": ["Debye temperature, longitudinal speed of sound, transverse speed of sound: r²SCAN, from the elastic constants"], "in_general": "The elastic constants, from strained cells in the ground state's own method, give the speeds and the Debye temperature. Cahill's model gives the conductivity of a glass, and Slack's formula a rough one for the crystal, with no scattering calculated and the anharmonicity guessed from Poisson's ratio. In our test on 51 measured crystals, with r²SCAN's elastic constants, Slack's was typically off by a factor of 2.6, either way. The ground state's own program gives the stresses. Our own scripts fit the elastic constants to them, and apply the published formulas."}, "values": {"longitudinal_sound_speed_of_a_polycrystal_in_km/s": 5.9, "shear_sound_speed_of_a_polycrystal_in_km/s": 3.43, "Debye_mean_of_the_sound_speeds_in_km/s": 3.79, "highest_sound_speed_in_any_direction_in_km/s": 6.3, "lowest_sound_speed_in_any_direction_in_km/s": 3.05, "acoustic_impedance_of_a_polycrystal_in_MRayl": 50.0, "Debye_temperature_from_the_elastic_constants_in_K": 444, "least_lattice_thermal_conductivity_at_300_K_by_Cahill's_model_in_W/(m_K)": 0.96, "lattice_thermal_conductivity_at_300_K_by_Slack's_formula_in_W/(m_K)": null}, "structure": {"cell": {"a": 4.049, "c": 10.022}, "sites": [["Gd", "2a", 0, 0, 0], ["Rh", "4d", 0, 0.5, 0.25], ["Si", "4e", 0, 0, 0.3765]], "relaxed_in": "r²SCAN", "starting_structure": "a calculated one from the Materials Project"}, "notes_on_the_results": {"notes": ["Sound, from the elastic constants by the DFT code's r²SCAN: in a polycrystal 5.90 km/s lengthwise and 3.43 in shear, from a bulk modulus of 162 GPa, a shear modulus of 99.8 GPa and a density of 8.48 g/cm³. Its acoustic impedance is 50.0 MRayl.", "The three waves' speeds in km/s are 5.75, 3.99 and 3.47 along a; 5.57, 3.47 and 3.47 along c. Over all directions they range from 3.05 to 6.30.", "Debye temperature: 444 K, from a mean speed of 3.79 km/s, which is over the single crystal's directions and weights the slowest waves most.", "Cahill's model gives 0.96 W/(m K) at 300 K for the conductivity that its lattice would have as a glass, which is roughly the least that it could have.", "In r²SCAN it is a metal, whose electrons carry and scatter heat, so Slack's estimate is left out."]}, "run_times": {"this_calculation": ["r²SCAN relaxation in a fixed cell for the elastic constants, 5 runs (10 atoms, 2,023 k-points, spin-polarised): from 1.7 min (3 steps) to 6.5 min (4 steps) on 16 vCPUs (AMD EPYC), summing to 20 min."]}}